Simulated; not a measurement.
{"formula": "Pd8Ag", "space_group": "I4/mmm", "property": "magnetic ordering temperature, exchange couplings and magnons", "method": {"name": "r²SCAN linear response, with a classical Monte Carlo", "program": "The DFT code and UppASD 6.0.2"}, "notes": ["The spins are turned slightly, with all the electrons free to relax, and the energy is mapped on E = −Σ J e·e over pairs of unit vectors, so a positive J favours parallel spins.", "The Curie–Weiss temperature is much rougher than an ordering temperature, and can have the wrong sign where couplings compete.", "A coupling's neighbours are the number of such pairs that an atom of its first site has, on average.", "An element's sites are numbered as they come in the structure."], "caution": "Some of these results are doubtful; see the notes after them.", "values": {"curie_temperature_K": 116, "mean_field_temperature_K": 171, "curie_weiss_temperature_K": 171, "model_keeps_the_order": true, "magnon_bandwidth_meV": 498, "mean_spins_with_what_they_induce_μB": {"Pd1": 0.24, "Pd2": 0.26}, "chief_couplings": [{"pair": "Pd1–Pd1", "distance_Å": 2.77, "neighbours": 2, "J_meV": 1.05}, {"pair": "Pd1–Pd1", "distance_Å": 2.79, "neighbours": 2, "J_meV": 5.7}, {"pair": "Pd1–Pd1", "distance_Å": 3.93, "neighbours": 2, "J_meV": 0.64}, {"pair": "Pd1–Pd1", "distance_Å": 5.54, "neighbours": 2, "J_meV": 0.89}, {"pair": "Pd2–Pd2", "distance_Å": 2.77, "neighbours": 4, "J_meV": 3.92}, {"pair": "Pd2–Pd2", "distance_Å": 2.77, "neighbours": 1, "J_meV": 2.09}, {"pair": "Pd2–Pd2", "distance_Å": 3.94, "neighbours": 4, "J_meV": 0.7}, {"pair": "Pd1–Pd2", "distance_Å": 2.78, "neighbours": 6, "J_meV": 4.43}, {"pair": "Pd1–Pd2", "distance_Å": 3.93, "neighbours": 2, "J_meV": 0.74}, {"pair": "Pd1–Pd2", "distance_Å": 5.56, "neighbours": 2, "J_meV": 1.07}, {"pair": "Pd1–Pd2", "distance_Å": 5.56, "neighbours": 4, "J_meV": 0.64}]}, "structure": {"cell": {"a": 8.336, "c": 3.933}, "sites": [["Pd", "8h", 0.3324, 0.3324, 0], ["Pd", "8i", 0.334, 0, 0], ["Ag", "2a", 0, 0, 0]], "relaxed_in": "r²SCAN", "starting_structure": "a calculated one from the Alexandria database"}, "ground_state": {"method": "r²SCAN", "program": "dft", "energy_above_hull_meV_per_atom": 13, "magnetic_order": "ferromagnetic", "kind_of_order_is_decided_in_this_method": false}, "notes_on_the_results": {"notes": ["In this calculation it is a metal.", "All of one atom's couplings add up to: Pd1 +41.5, Pd2 +46.5 meV. The model fades them out between 12 and 24 Å, and each sum is of the faded ones, though the chief couplings are given whole.", "In the model this order is stable against every small turn, so no spiral, canting or other order lies lower. But the DFT code, with all the couplings that its k-mesh gives and none faded out, warned that the order is unstable. So it is doubtful that the order holds, though the model keeps it.", "Moments this small change their size as they turn, which the model leaves out, so the temperatures may be wrong by a factor of two or more. Couplings that oppose this order cancel 30% of those that favour it. The Monte Carlo's figure is sensitive to errors in that share.", "The magnons are from linear spin-wave theory without anisotropy, and the long waves depend too much on distant couplings to be settled. The higher magnons would be broadened by the electrons' spin flips. The model holds these small moments at a fixed size, so its magnons may be far off.", "The response is on a k-mesh of 648 points, with a smearing of 0.1 eV.", "A metal's distant couplings converge slowly. In our test on 142 metals of up to 16 atoms, by the force theorem, a k-mesh 1.5 times as fine, with the couplings faded out by 36 Å, changed the mean-field temperature by a median 1%. It changed those stiffnesses and magnon speeds that we would give as values by a median 3%, and one in ten by over 14%, and it reversed the order's stability against small turns in 9 of the metals.", "The remaining notes are on the crystal's structure and ground state.", "The magnetic order is undecided, since the lowest states are too close to rank with confidence. DFT often gives a metal weak moments that the real one lacks, so this one's may not be real."]}, "run_times": {"this_property": ["r²SCAN single point (9 atoms, 160 k-points, spin-polarised, light settings): 10 s on 4 vCPUs (AMD EPYC).", "r²SCAN single point with exchange couplings (9 atoms, 648 k-points, spin-polarised): 4.7 min on 16 vCPUs (Intel Xeon).", "UppASD, classical Heisenberg Monte Carlo temperature scan with the model's ground state and spin waves (8 spins and 13,520 couplings per cell, supercells of some thousands of spins): 8.8 min on 4 vCPUs (AMD EPYC).", "Together these used 1.8 vCPU-hours."]}}